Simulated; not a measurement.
{"formula": "MgMoO4", "space_group": "C2/c", "property": "Seebeck coefficient against doping and temperature", "of": {"carriers": "electrons"}, "method": {"name": "Boltzmann equation at a constant relaxation time, on r²SCAN's bands with spin–orbit coupling and without rVV10", "program": "The DFT code and BoltzTraP2 26.3.1", "known_error": "In our only tests with gaps over 1 eV in r²SCAN, on three oxides and TiCoSb, whose gaps reach 2.2 eV, it fell short of all 14 measured coefficients, typically by a third."}, "notes": ["BoltzTraP2 interpolated the bands from 166 k-points that symmetry leaves distinct, and misses further points near the edges by about 1 meV.", "Each mass is that of one parabolic band with as many electrons and the same conductivity or Seebeck coefficient.", "The values without an axis are for grains of all orientations side by side. In so low a symmetry the axes are the conductivity's principal ones, which are found anew at each doping and temperature.", "While one sign of carrier conducts, the coefficient depends on how the relaxation time changes with energy, and not on its length. The second set of values has scattering in proportion to the density of states, which in doped crystals missed measurements by more, nearly always falling short, and sometimes had the wrong sign.", "The highest power factor is sought among the dopings of 10¹⁷ to 10²¹ per cm³ that give the coefficient the carriers' own sign, and leave the Fermi level within 0.5 eV of the gap.", "Doping only moves the Fermi level in the static crystal's bands, which is crude at 10²¹ per cm³. Phonon drag and polarons are left out, and whether the crystal can be so doped or so heated isn't calculated.", "The remaining notes are on the crystal's structure and ground state.", "In a wide-gap oxide of Ti, V, Nb, Ta, Mo or W, the gap in r²SCAN+rVV10 is typically 0 to 15% below the measured edge of absorption, by our tests."], "caution": "The crystal's structure or ground state is in some doubt; see the notes after the results.", "structure": {"cell": {"a": 6.279, "b": 12.014, "c": 4.828, "beta": 130.02}, "sites": [["Mg", "4e", 0, 0.0901, 0.25], ["Mo", "4e", 0, 0.5992, 0.25], ["O", "8f", 0.2171, 0.3175, 0.7317], ["O", "8f", 0.2441, 0.4587, 0.2203]], "relaxed_in": "r²SCAN+rVV10", "starting_structure": "a calculated one from the Alexandria database"}, "values": {"net_doping_per_cm3": [1e+18, 1e+19, 1e+20, 1e+21], "seebeck_coefficient_microvolt_per_K": {"300 K": [-622, -425, -232, -77], "600 K": [-709, -510, -314, -132], "900 K": [-756, -558, -360, -170]}, "seebeck_coefficient_with_scattering_by_density_of_states_microvolt_per_K": {"300 K": [-570, -373, -185, -42], "600 K": [-655, -457, -261, -82], "900 K": [-702, -504, -306, -116]}, "seebeck_coefficient_by_axis_microvolt_per_K": {"best conducting": {"300 K": [-621, -423, -230, -75], "600 K": [-705, -507, -310, -127], "900 K": [-750, -551, -354, -162]}, "second": {"300 K": [-620, -422, -230, -74], "600 K": [-704, -506, -309, -127], "900 K": [-753, -554, -357, -184]}, "third": {"300 K": [-630, -432, -239, -85], "600 K": [-721, -523, -326, -145], "900 K": [-770, -572, -374, -168]}}, "conductivity_over_relaxation_time_1e18_per_ohm_m_s": {"300 K": [0.01, 0.1, 1.0, 9.3], "600 K": [0.0092, 0.092, 0.91, 8.1], "900 K": [0.0075, 0.075, 0.74, 6.6]}, "conductivity_over_relaxation_time_by_axis_1e18_per_ohm_m_s": {"best conducting": {"300 K": [0.015, 0.15, 1.5, 13], "600 K": [0.013, 0.13, 1.3, 11], "900 K": [0.01, 0.1, 1.0, 9.0]}, "second": {"300 K": [0.009, 0.089, 0.88, 7.7], "600 K": [0.0077, 0.077, 0.76, 6.6], "900 K": [0.0062, 0.062, 0.61, 5.5]}, "third": {"300 K": [0.0072, 0.072, 0.72, 7.0], "600 K": [0.0069, 0.069, 0.68, 6.5], "900 K": [0.006, 0.06, 0.59, 5.4]}}, "fermi_level_above_the_conduction_band_bottom_eV": {"300 K": [-0.12, -0.06, 0.0, 0.12], "600 K": [-0.3, -0.18, -0.06, 0.1], "900 K": [-0.51, -0.33, -0.15, 0.06]}, "conductivity_mass_in_electron_masses": {"300 K": [2.7, 2.7, 2.7, 3.0], "600 K": [3.1, 3.1, 3.1, 3.5], "900 K": [3.7, 3.7, 3.8, 4.3]}, "seebeck_mass_in_electron_masses": {"300 K": [2.7, 2.7, 2.7, 2.7], "600 K": [2.6, 2.6, 2.6, 2.5], "900 K": [2.5, 2.5, 2.5, 2.4]}, "highest_power_factor_over_relaxation_time_1e10_W_per_m_K2_s": {"300 K": 6.7, "600 K": 15, "900 K": 19}, "doping_at_that_power_factor_per_cm3": {"300 K": 3e+20, "600 K": 7e+20, "900 K": 9e+20}, "seebeck_coefficient_at_that_power_factor_microvolt_per_K": {"300 K": -140, "600 K": -162, "900 K": -179}, "gap_of_these_bands_eV": 3.37}, "ground_state": {"method": "r²SCAN+rVV10", "program": "dft", "energy_above_hull_meV_per_atom": 45, "magnetic_order": "none"}, "notes_on_the_results": {"notes": ["The bands have a gap of 3.37 eV, against a gap of 3.37 eV without spin–orbit coupling.", "Within 0.3 eV of their bottom, the conduction bands have minima at Γ (one valley).", "The remaining notes are on the crystal's structure and ground state.", "The crystal lies 45 meV per atom above another structure of this formula, one built by analogy with a form of ZnMoO₄, in space group P2/c.", "Another structure of this formula, a measured one (COD 2300504) in space group C2/m, lies 27 meV per atom below the crystal."]}, "run_times": {"this_property": ["r²SCAN single point, 2 runs (12 atoms): 9 s (60 k-points) and 15 s (252 k-points) on 4 vCPUs (AMD EPYC).", "r²SCAN single point with band energies (12 atoms, 60 k-points, bands at 139 k-points): 10 s on 16 vCPUs (AMD EPYC).", "r²SCAN single point with band energies (12 atoms, 60 k-points, bands at 20 k-points): 9 s on 4 vCPUs (AMD EPYC).", "r²SCAN+SOC single point with band energies, 2 runs (12 atoms, 60 k-points): 17 s (bands at 112 k-points) and 22 s (bands at 86 k-points) on 16 vCPUs (Intel Xeon).", "BoltzTraP2, band interpolation and Boltzmann transport (12 atoms, 12 bands, 166 irreducible k-points): 6 s on 4 vCPUs (Intel Xeon).", "BoltzTraP2, band interpolation and search for valleys (12 atoms, 12 bands, 166 irreducible k-points): 2 s on 4 vCPUs (Intel Xeon).", "Together these used 16 vCPU-minutes."]}}